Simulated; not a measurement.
{"formula": "NbV2Al", "space_group": "Fm-3m", "property": "refractive index and optical absorption", "method": {"name": "r²SCAN by independent particles, moved to HSE06's gap, without excitons, local fields, phonons or spin–orbit coupling", "program": "dft", "known_error": "We have no test on magnets, and in our tests on 54 other crystals with direct gaps over 1.2 eV, it missed the refractive index measured below the gap by 3% on average."}, "notes": ["In a magnet one shift for all transitions is crude, and those within an ion's own shell, which colour many such crystals, are missing.", "HSE06 can open a false gap in a magnetic chalcogenide, pnictide or intermetallic compound of V, Cr, Fe, Co or Ni that is really a metal, or make a real gap far too wide: in one of our tests three times the measured one.", "The onsets share the error of HSE06's gap. In our tests on 44 magnetic insulators of 3d metals, HSE06 missed the measured gap, mostly an edge of absorption, by 0.7 eV on average, and was usually too wide.", "Coordinates of k are in the reciprocal axes of the conventional cell.", "The remaining notes are on the crystal's structure and ground state.", "In an intermetallic compound, boride, carbide or silicide of a transition metal, the gap in r²SCAN can be too wide as well as too narrow.", "r²SCAN can choose the wrong magnetic order, or give one to a crystal that really has none."], "caution": "Some of these results are doubtful; see the notes after them.", "values": {"refractive_index_at_long_wavelengths": 5.29, "electronic_permittivity": 28.0, "refractive_index_at_589_nm": 5.43, "abbe_number": null, "onset_of_direct_absorption_at_1_per_μm_eV": 1.33, "onset_above_band_gap_eV": 0.07, "onset_of_direct_absorption_at_10_per_μm_eV": 1.37, "direct_absorption_at_589_nm_per_μm": 69, "efficiency_of_an_ideal_solar_cell_0.5_μm_thick_by_direct_absorption_percent": 31.4}, "structure": {"cell": {"a": 6.282}, "sites": [["Nb", "4a", 0, 0, 0], ["V", "8c", 0.25, 0.25, 0.25], ["Al", "4b", 0.5, 0.5, 0.5]], "relaxed_in": "r²SCAN", "starting_structure": "a calculated one from the Alexandria database"}, "ground_state": {"method": "r²SCAN", "program": "dft", "energy_above_hull_meV_per_atom": 0, "magnetic_order": "antiferromagnetic"}, "notes_on_the_results": {"notes": ["Every transition is moved up by 0.58 eV, which makes the least direct gap 1.33 eV, as in HSE06. The band gap in HSE06 is 1.26 eV, and without phonons nothing is absorbed between the two.", "The transition across r²SCAN's least direct gap, at a point near k = (0.57, 0.57, 0), is allowed: its Kane energy 2|p|²/m is 1.00 eV, as a mean over polarisations.", "Up to 8 eV, the mean ε₂, smoothed by 0.1 eV, has peaks of 44 at 1.9 eV, 30 at 3.2 eV and 29 at 3.8 eV.", "Light of 589 nm lies above the direct gap, so the index there is the real part of a complex one, which we haven't tested and which can change fast with the wavelength. The index doesn't rise from 656 nm to 486, where it is 6.27 and 4.18, so it has no Abbe number.", "Sunlight (AM1.5G) offers 36.9 mA/cm² above the band gap of 1.26 eV, of which a film 500 nm thick on a mirror, with no reflection at its front, absorbs 35.2 by direct transitions. With only the radiative loss of a perfect absorber with that gap, a film's efficiency would be 31.4%."]}, "run_times": {"this_property": ["HSE06 single point with band energies (4 atoms, 5×5×5 k-mesh, bands at 5 k-points, spin-polarised): 13 s on 16 vCPUs (AMD EPYC).", "r²SCAN single point with independent-particle optics (4 atoms, 9×9×9 k-mesh, 50 bands, k·p interpolation between the k-points, spin-polarised): 31 s on 4 vCPUs (AMD EPYC).", "r²SCAN single point with independent-particle optics (4 atoms, 9×9×9 k-mesh, 1 k-point for the optics, 22 empty bands, spin-polarised): 19 s on 4 vCPUs (AMD EPYC).", "Together these used 6.8 vCPU-minutes."]}}